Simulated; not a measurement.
{"title": "On BaF₂(111), one Ba atom takes 1 HCOO in exchange for the surface's halide", "sort": "ligand exchange", "process": "A model of a step in thermal atomic layer etching. Materials and reagents are varied systematically, so this pair needn't be a known or workable etch.", "surface": "BaF₂(111). The reacting atom is one of the top Ba atoms, chosen for its low coordination. It starts with 7 F as neighbours, of which no F is terminal.", "notation": "Each energy is that of its equation's right side less the left, so it's negative where energy is released. What isn't in square brackets is a gas.", "series": [{"series": "On fluorides and fluorinated surfaces, a metal atom takes 1 HCOO in exchange for the surface's halide", "what_changes": "the surface", "here": "BaF₂(111)"}, {"series": "On the (111) face of a fluorite difluoride, a metal atom takes 1 HCOO in exchange for the surface's halide", "what_changes": "the compound", "here": "BaF₂"}, {"series": "On BaF₂(111), one Ba atom takes 1 of an anionic ligand in exchange for the surface's halide", "what_changes": "the ligand", "here": "HCOO"}, {"series": "On BaF₂(111), one Ba atom takes one HCOO after another", "what_changes": "their number", "here": 1}], "method": {"slab": "The slab was cut from the crystal, at r²SCAN+rVV10's lattice, as a stoichiometric and nonpolar one whose ending the learned potential PET-MAD chose. Both its sides were relaxed in r²SCAN+rVV10 before its lowest atoms were held. For this record DFT relaxed all but the 18 held atoms of the slab's 81 (Ba₂₇F₅₄), in a periodic cell of 13.07 by 13.07 Å at 60° (1.48 nm²) that is 27.5 Å high.", "dft": "Plane-wave PAW DFT in our DFT code, with a cutoff of 570 eV (around which the plane waves fade out), the Γ point alone, Gaussian smearing of 0.02 eV and a dipole correction. Each gas is one molecule in a box, at the same cutoff. Structures were converged on r²SCAN+rVV10's own forces, to 0.03 eV/Å unless a doubt says otherwise, by our optimiser, in which a learned potential only chooses the next point. Each energy is then a single point with a search for lower electronic states, magnetic ones included. The values in HSE06-D3(BJ), rev-vdW-DF2, RPBE and ωB97M-V are such single points on r²SCAN+rVV10's structures, and not those methods' own minima or saddles. RPBE has no dispersion term, so can put a state that dispersion binds, as it does a large adsorbed molecule, far too high.", "search": "Each changed surface was searched with the potential PET-MAD-S 1.6, learned from r²SCAN without spin, with D3(BJ) added, in 144 to 480 relaxations from random starts, short hot dynamics, ligands placed anew and hops of anions. Only forms in which every ligand is whole and bonded to the reacting atom, and no other metal atom has moved by over 1.6 Å, were counted. Those counts include a deeper search, from new starts and with more moves of anions, for the surface without its Ba atom and 2 F. The vacancy was also searched without the limit on moves, which gained 0.1 eV at most. Molecules' shapes and spins were searched with the learned potential OrbMol-v2. DFT relaxed the lowest one or few of each, and its own lowest is given. A lower form may exist.", "crystal": "The bulk crystal is BaF₂ in the space group Fm-3m, relaxed in r²SCAN+rVV10, with a 6×6×6 mesh of k-points."}, "known_errors": ["This sort missed our check against the temperatures at which chlorosilanes and TiCl₄ begin to etch fluoride powders, which tests only an order. Over 17 cases, the energy of an atom's whole removal from one flat face in r²SCAN+rVV10 put 28 of 38 like pairs (74%) in the measured order, where the mark was 75% and chance gives 50%. Those cases rest on seven slabs, and no other ligand or sort of surface was tested.", "A search with twice the effort and another seed led DFT to a form of one of the changed surfaces over 0.1 eV lower in 11 of 46 repeated cases (by up to 1.33 eV). Those repeats were made without any deeper search. On halides, slabs with 1.5 to 2.1 times the atoms changed 12 cases' energies by 0.076 eV on average (2.1% of their mean size), and by at most 0.22. VASP, on the same structures and where it found the same total moments, changed 26 cases' energies by 0.035 eV on average (1.3% of their mean size), and by at most 0.18. A finer k-mesh changed 24 cases' energies by 0.007 eV on average (0.2% of their mean size), and by at most 0.08.", "With two or more ligands on the atom, one search alone can miss a far lower form. ", "Molecules and crystals passed our check of the changes between like cases, against measured or tabulated enthalpies, which include the vibrations that these energies lack. r²SCAN+rVV10's mean errors, with their shares of the enthalpies' mean size, were 0.17 eV (5%) for 19 sublimations of halides, 0.10 eV (9%) for 13 gaseous dimers and adducts, 0.31 eV (33%) for 9 gas reactions that each exchange two to four F for Cl (half of it from InF₃ alone) and 0.33 eV (35%) for 4 reactions that form gaseous acetylacetonates. In the first two groups its values mostly lie above the enthalpies. On r²SCAN+rVV10's structures the four shares were 4, 8, 50 and 52% in HSE06-D3(BJ); 11, 10, 39 and 46% in rev-vdW-DF2; 43, 42, 41 and 53% in RPBE; 4, 5, 35 and 24% in ωB97M-V.", "Energies are electronic ones, extrapolated to no smearing, with no zero-point, thermal or entropy terms and no spin–orbit coupling. They hold for this slab and coverage, and the slab's size wasn't varied for this case.", "These are differences between minima. No barrier was calculated, nor any decomposition of the ligands, and each gas is the one written molecule, though some would condense or form larger ones."], "values": [{"quantity": "energy to take up the last ligand from its acid", "definition": "[the starting surface] + HCOOH → [the surface with 1 HCOO on its Ba atom and 1 F fewer] + HF", "eV": {"r²SCAN+rVV10": 0.19, "HSE06-D3(BJ)": 0.17, "rev-vdW-DF2": 0.26, "RPBE": 0.51, "ωB97M-V": 0.17}, "agreement": "The 4 methods with dispersion agree on the sign, and span 0.09 eV, or 47% of r²SCAN+rVV10's value. RPBE, without dispersion, has the same sign as r²SCAN+rVV10."}, {"quantity": "energy for the atom to leave with its ligands", "definition": "[the surface with 1 HCOO on its Ba atom and 1 F fewer] → [the surface without its Ba atom and 2 F] + BaF(HCOO)", "eV": {"r²SCAN+rVV10": 5.53, "HSE06-D3(BJ)": 5.42, "rev-vdW-DF2": 5.03, "RPBE": 3.65, "ωB97M-V": 5.71}, "agreement": "The 4 methods with dispersion agree on the sign, and span 0.68 eV, or 12% of r²SCAN+rVV10's value. RPBE, without dispersion, has the same sign as r²SCAN+rVV10."}, {"quantity": "energy for the atom to leave as its plain halide", "definition": "[the starting surface] → [the surface without its Ba atom and 2 F] + BaF₂", "eV": {"r²SCAN+rVV10": 5.99, "HSE06-D3(BJ)": 5.87, "rev-vdW-DF2": 5.5, "RPBE": 4.29, "ωB97M-V": 6.19}, "agreement": "The 4 methods with dispersion agree on the sign, and span 0.69 eV, or 12% of r²SCAN+rVV10's value. RPBE, without dispersion, has the same sign as r²SCAN+rVV10."}, {"quantity": "energy of the whole removal from this site", "definition": "[the starting surface] + HCOOH → [the surface without its Ba atom and 2 F] + BaF(HCOO) + HF", "eV": {"r²SCAN+rVV10": 5.72, "HSE06-D3(BJ)": 5.59, "rev-vdW-DF2": 5.29, "RPBE": 4.17, "ωB97M-V": 5.89}, "agreement": "The 4 methods with dispersion agree on the sign, and span 0.60 eV, or 10% of r²SCAN+rVV10's value. RPBE, without dispersion, has the same sign as r²SCAN+rVV10."}, {"quantity": "energy of the whole removal from the bulk crystal", "definition": "[one Ba atom's share of the bulk crystal] + HCOOH → BaF(HCOO) + HF", "eV": {"r²SCAN+rVV10": 3.78, "HSE06-D3(BJ)": 3.74, "rev-vdW-DF2": 3.48, "RPBE": 2.65, "ωB97M-V": 3.84}, "agreement": "The 4 methods with dispersion agree on the sign, and span 0.36 eV, or 10% of r²SCAN+rVV10's value. RPBE, without dispersion, has the same sign as r²SCAN+rVV10."}], "states": {"about": "All of these are r²SCAN+rVV10's, unless a key names another method. An atom's number is its place in the cell, and a bonded neighbour is any atom within about 1.3 times the sum of the covalent radii. A slab's gap and edges are those of the whole thin slab at its k-points, surface states and underside included, so they aren't the material's own. Where a molecule has no bound empty level, its LUMO is a state of its box. The dipole is the whole cell's, and is positive where its positive end is on top. Numbers differ from state to state. Positions are those of the reacting atom, its ligands and their bonded neighbours, or of the atoms around a vacancy, with the vacuum along +z.", "each": [{"state": "the starting surface", "formula": "Ba₂₇F₅₄", "bonded_neighbours_Å": {"Ba26": "F46 2.64, F64 2.64, F66 2.64, F72 2.64, F37 2.67, F51 2.67, F59 2.68"}, "bonds_that_tie_it_to_the_surface_Å": {"Ba26": [2.64, 2.64, 2.64, 2.64, 2.67, 2.67, 2.68]}, "bader_charges_e": {"Ba26": 1.72}, "gap_eV": {"r²SCAN+rVV10": 6.94, "HSE06-D3(BJ)": 7.97}, "band_edges_from_the_vacuum_eV": {"r²SCAN+rVV10": {"highest_filled": -7.68, "lowest_empty": -0.74}, "HSE06-D3(BJ)": {"highest_filled": -8.71, "lowest_empty": -0.74}}, "dipole_e_Å": 0.0, "positions_Å": "Ba26 4.36 7.55 13.90; F37 2.18 8.80 12.99; F46 4.36 7.55 11.26; F51 6.54 8.80 12.99; F59 4.36 5.03 12.99; F64 4.36 10.06 14.69; F66 2.18 6.29 14.70; F72 6.53 6.29 14.69"}, {"state": "the surface with 1 HCOO on its Ba atom and 1 F fewer", "formula": "Ba₂₇CHO₂F₅₃", "other_starts_relaxed_by_dft_lie_higher_by_eV": [0.0, 0.0, 0.0], "bonded_neighbours_Å": {"Ba26": "F64 2.59, F71 2.64, F51 2.64, F59 2.65, F37 2.65, F46 2.69, O81 3.02, O83 3.06, C82 3.24"}, "bonds_that_tie_it_to_the_surface_Å": {"Ba26": [2.59, 2.64, 2.64, 2.65, 2.65, 2.69]}, "ligands'_bonds_to_metal_atoms_Å": ["HCOO: O81–Ba22 3.08, O81–Ba26 3.02, C82–Ba22 3.24, C82–Ba26 3.24, O83–Ba22 3.03, O83–Ba25 2.69, O83–Ba26 3.06"], "rise_from_its_starting_place_Å": 0.02, "bader_charges_e": {"Ba26": 1.71, "O81": -1.27, "O83": -1.33, "sum over the ligands": -0.88}, "gap_eV": {"r²SCAN+rVV10": 5.67, "HSE06-D3(BJ)": 6.58}, "band_edges_from_the_vacuum_eV": {"r²SCAN+rVV10": {"highest_filled": -6.5, "lowest_empty": -0.83}, "HSE06-D3(BJ)": {"highest_filled": -7.41, "lowest_empty": -0.82}}, "dipole_e_Å": -0.09, "positions_Å": "Ba22 -0.01 7.60 13.91; Ba25 2.18 3.68 13.87; Ba26 4.37 7.60 13.92; F37 2.18 8.75 12.95; F46 4.29 5.07 13.03; F51 6.53 8.79 12.99; F59 4.36 7.55 11.27; F64 4.40 10.10 14.62; F71 6.53 6.30 14.69; O81 2.22 8.08 15.98; C82 2.18 6.86 16.18; O83 2.16 5.98 15.26; H84 2.17 6.48 17.23"}, {"state": "HCOOH", "formula": "CH₂O₂", "bonded_neighbours_Å": {"H1": "O2 0.97"}, "bader_charges_e": {"H1": 0.59, "O4": -1.21}}, {"state": "HF", "formula": "HF", "bonded_neighbours_Å": {"H1": "F2 0.92"}, "bader_charges_e": {"H1": 0.72, "F2": -0.72}}, {"state": "the surface without its Ba atom and 2 F", "formula": "Ba₂₆F₅₂", "other_starts_relaxed_by_dft_lie_higher_by_eV": [0.3, 0.53], "bonded_neighbours_Å": {"F36": "Ba22 2.51, Ba24 2.61, Ba5 2.62", "F50": "Ba20 2.52, Ba26 2.61, Ba12 2.62", "F58": "Ba25 2.57, Ba19 2.57, Ba16 2.67", "F45": "Ba16 2.54, Ba5 2.54, Ba12 2.54", "F62": "Ba24 2.49, Ba26 2.49", "Ba22": "F36 2.51, F52 2.56, F28 2.57, F65 2.59, F43 2.64, F67 2.64", "Ba20": "F50 2.52, F52 2.55, F51 2.57, F64 2.59, F69 2.64, F67 2.64", "Ba25": "F56 2.52, F61 2.56, F58 2.57, F63 2.59, F66 2.63, F43 2.64"}, "gap_eV": {"r²SCAN+rVV10": 5.94, "HSE06-D3(BJ)": 6.9}, "dipole_e_Å": 0.22, "positions_Å": "Ba20 8.79 7.68 13.81; Ba22 13.00 7.68 13.81; Ba25 15.29 3.61 13.82; F36 15.06 8.87 12.99; F45 17.43 7.53 10.93; F50 6.73 8.87 12.99; F58 17.43 4.80 13.03; F62 17.43 10.73 15.13"}, {"state": "BaF(HCOO)", "formula": "BaCHO₂F", "bonded_neighbours_Å": {"Ba1": "F2 2.19, O5 2.59, O3 2.59, C4 2.92"}, "bader_charges_e": {"Ba1": 1.65, "F2": -0.81, "O3": -1.29, "O5": -1.29}, "homo_lumo_gap_eV": {"r²SCAN+rVV10": 5.34, "HSE06-D3(BJ)": 5.83}, "positions_Å": "Ba1 10.12 7.59 7.25; F2 10.99 7.24 9.23; O3 7.67 6.85 6.84; C4 7.26 8.04 6.89; O5 7.99 9.05 7.09; H6 6.17 8.22 6.76"}, {"state": "BaF₂", "formula": "BaF₂", "bonded_neighbours_Å": {"Ba1": "F3 2.21, F2 2.21"}, "bader_charges_e": {"Ba1": 1.63, "F3": -0.81}}]}, "run_times": ["r²SCAN+rVV10 relaxation in our DFT code, with the learned potential PET-MAD choosing the steps, 11 runs (78 to 84 atoms): 27 to 96 s each on 16 vCPUs (AMD EPYC, Intel Xeon).", "r²SCAN+rVV10 single point in our DFT code, with a search for lower electronic states, 11 runs (78 to 84 atoms): 38 to 88 s each on 16 vCPUs (AMD EPYC).", "search for low forms with the learned potential PET-MAD and D3(BJ), 5 runs (78 to 84 atoms): 840 to 1,348 s each on 16 vCPUs (AMD EPYC, Intel Xeon).", "search for low forms with the learned potential PET-MAD and D3(BJ) (81 atoms): 1,353 s on 32 vCPUs (AMD EPYC).", "rev-vdW-DF2 single point in our DFT code, with a search for lower electronic states, 4 runs (78 to 84 atoms): 28 to 90 s each on 16 vCPUs (AMD EPYC, Intel Xeon 6975P-C).", "RPBE single point in our DFT code, with a search for lower electronic states, 4 runs (78 to 84 atoms): 19 to 54 s each on 16 vCPUs (AMD EPYC, Intel Xeon).", "HSE06-D3(BJ) single point in our DFT code, with a search for lower electronic states, 2 runs (78 to 81 atoms): 11 to 14 s each on one H200.", "ωB97M-V single point in our DFT code, with a search for lower electronic states, 3 runs (78 to 81 atoms): 24 to 29 s each on one H200.", "HSE06-D3(BJ) single point in our DFT code, with a search for lower electronic states, 2 runs (78 to 84 atoms): 15 to 19 s each on one H100.", "ωB97M-V single point in our DFT code, with a search for lower electronic states (84 atoms): 31 s on one H100.", "search for a molecule's low forms with the learned potential OrbMol-v2, 4 runs (2 to 6 atoms): 9 to 19 s each on 8 vCPUs (AMD EPYC, Intel Xeon).", "r²SCAN+rVV10 relaxation of a molecule in our DFT code, with the learned potential OrbMol-v2 choosing the steps, 4 runs (2 to 6 atoms): 12 to 41 s each on 16 vCPUs (AMD EPYC).", "r²SCAN+rVV10 single point of a molecule in our DFT code, with a search for lower electronic states, 4 runs (2 to 6 atoms): 32 to 46 s each on 8 vCPUs (AMD EPYC).", "rev-vdW-DF2 single point of a molecule in our DFT code, with a search for lower electronic states, 4 runs (2 to 6 atoms): 18 to 32 s each on 8 vCPUs (AMD EPYC).", "RPBE single point of a molecule in our DFT code, with a search for lower electronic states, 4 runs (2 to 6 atoms): 9 to 20 s each on 8 vCPUs (AMD EPYC).", "HSE06-D3(BJ) single point of a molecule in our DFT code, with a search for lower electronic states, 3 runs (2 to 5 atoms): 19 to 28 s each on 8 vCPUs (AMD EPYC).", "ωB97M-V single point of a molecule in our DFT code, with a search for lower electronic states, 3 runs (2 to 5 atoms): 58 to 72 s each on 8 vCPUs (AMD EPYC).", "HSE06-D3(BJ) single point of a molecule in our DFT code, with a search for lower electronic states (6 atoms): 12 s on one H100.", "ωB97M-V single point of a molecule in our DFT code, with a search for lower electronic states (6 atoms): 17 s on one H100.", "r²SCAN+rVV10 single point of the bulk crystal in our DFT code, with a search for lower electronic states (3 atoms): 4 s on 16 vCPUs (AMD EPYC).", "rev-vdW-DF2 single point of the bulk crystal in our DFT code, with a search for lower electronic states (3 atoms): 3 s on 16 vCPUs (AMD EPYC).", "RPBE single point of the bulk crystal in our DFT code, with a search for lower electronic states (3 atoms): 4 s on 16 vCPUs (AMD EPYC).", "HSE06-D3(BJ) single point of the bulk crystal in our DFT code, with a search for lower electronic states (3 atoms): 32 s on 16 vCPUs (AMD EPYC).", "ωB97M-V single point of the bulk crystal in our DFT code, with a search for lower electronic states (3 atoms): 19 s on one H200."]}